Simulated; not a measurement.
{"formula": "SrMgGe", "space_group": "Pnma", "property": "infrared spectrum", "method": {"name": "r²SCAN, from the harmonic vibrations at Γ and the Born charges", "program": "dft", "known_error": "In our tests of r²SCAN on 200 measured infrared and Raman lines of 41 crystals, half of the frequencies were within 1.6% and nine in ten within 7%, soft ones worst, but no intensity was compared with a measurement."}, "notes": ["By symmetry, the optical modes are 6Ag + 3B1g + 6B2g + 3B3g, seen in Raman spectra alone; 5B1u + 2B2u + 5B3u, seen in infrared spectra alone; and 3Au, seen in neither.", "The lines are at their harmonic, transverse frequencies. Stability away from Γ wasn't calculated. Intensities are areas, averaged over directions and for a mole of the formula as it's written. A relative one has the largest as 100, and is null where symmetry forbids the line. Brackets give the direction of the field that is absorbed. Only the main shares of the kinetic energy are given. A line with no motion named may still stretch bonds.", "The remaining notes are on the crystal's structure and ground state.", "A real form can lie above another if it is made at high pressure or temperature. DFT can also misrank two forms, as r²SCAN puts rutile above anatase, and hcp Co above bcc."], "caution": "Some of these results are doubtful; see the notes after them.", "values": {"infrared_active_lines": 12, "strongest_line_cm-1": 234, "its_intensity_km_per_mol": 194, "total_intensity_km_per_mol": 1084, "highest_polar_longitudinal_frequency_cm-1": 258, "lines": [{"frequency_cm-1": 81, "symmetry": "Ag", "relative_intensity": null, "raman_active": true, "kinetic_energy": "Sr 58%, Ge 39%"}, {"frequency_cm-1": 86, "symmetry": "B3u (∥ a)", "relative_intensity": 4, "raman_active": false, "kinetic_energy": "Sr 89%"}, {"frequency_cm-1": 92, "symmetry": "Au", "relative_intensity": null, "raman_active": false, "kinetic_energy": "Sr 97%"}, {"frequency_cm-1": 92, "symmetry": "Ag", "relative_intensity": null, "raman_active": true, "kinetic_energy": "Sr 70%, Ge 27%"}, {"frequency_cm-1": 93, "symmetry": "B1u (∥ c)", "relative_intensity": 29, "raman_active": false, "kinetic_energy": "Ge 51%, Sr 33%, Mg 16%"}, {"frequency_cm-1": 97, "symmetry": "B1g", "relative_intensity": null, "raman_active": true, "kinetic_energy": "Sr 91%"}, {"frequency_cm-1": 99, "symmetry": "B2g", "relative_intensity": null, "raman_active": true, "kinetic_energy": "Sr 73%, Ge 18%"}, {"frequency_cm-1": 105, "symmetry": "B3g", "relative_intensity": null, "raman_active": true, "kinetic_energy": "Sr 94%"}, {"frequency_cm-1": 112, "symmetry": "Au", "relative_intensity": null, "raman_active": false, "kinetic_energy": "Ge 85%"}, {"frequency_cm-1": 114, "symmetry": "B3g", "relative_intensity": null, "raman_active": true, "kinetic_energy": "Ge 86%"}, {"frequency_cm-1": 120, "symmetry": "B1u (∥ c)", "relative_intensity": 100, "raman_active": false, "kinetic_energy": "Sr 54%, Ge 43%"}, {"frequency_cm-1": 120, "symmetry": "B3u (∥ a)", "relative_intensity": 65, "raman_active": false, "kinetic_energy": "Ge 67%, Sr 30%"}, {"frequency_cm-1": 121, "symmetry": "B1g", "relative_intensity": null, "raman_active": true, "kinetic_energy": "Ge 87%"}, {"frequency_cm-1": 123, "symmetry": "B2g", "relative_intensity": null, "raman_active": true, "kinetic_energy": "Sr 82%, Ge 17%"}, {"frequency_cm-1": 125, "symmetry": "Ag", "relative_intensity": null, "raman_active": true, "kinetic_energy": "Sr 52%, Ge 36%"}, {"frequency_cm-1": 126, "symmetry": "B2u (∥ b)", "relative_intensity": 86, "raman_active": false, "kinetic_energy": "Sr 51%, Ge 45%"}, {"frequency_cm-1": 129, "symmetry": "Ag", "relative_intensity": null, "raman_active": true, "kinetic_energy": "Ge 89%"}, {"frequency_cm-1": 131, "symmetry": "B3u (∥ a)", "relative_intensity": 31, "raman_active": false, "kinetic_energy": "Ge 71%, Sr 20%"}, {"frequency_cm-1": 138, "symmetry": "B2g", "relative_intensity": null, "raman_active": true, "kinetic_energy": "Ge 86%"}, {"frequency_cm-1": 143, "symmetry": "B1u (∥ c)", "relative_intensity": 7, "raman_active": false, "kinetic_energy": "Ge 58%, Sr 39%"}, {"frequency_cm-1": 149, "symmetry": "B2g", "relative_intensity": null, "raman_active": true, "kinetic_energy": "Ge 78%, Sr 22%"}, {"frequency_cm-1": 176, "symmetry": "B3u (∥ a)", "relative_intensity": 67, "raman_active": false, "kinetic_energy": "Mg 79%", "motion": "stretches Mg–Ge"}, {"frequency_cm-1": 206, "symmetry": "Ag", "relative_intensity": null, "raman_active": true, "kinetic_energy": "Mg 89%", "motion": "stretches Mg–Ge"}, {"frequency_cm-1": 207, "symmetry": "B1u (∥ c)", "relative_intensity": 35, "raman_active": false, "kinetic_energy": "Mg 77%, Sr 19%", "motion": "stretches Mg–Ge"}, {"frequency_cm-1": 207, "symmetry": "B2g", "relative_intensity": null, "raman_active": true, "kinetic_energy": "Mg 96%", "motion": "stretches Mg–Ge"}, {"frequency_cm-1": 222, "symmetry": "Au", "relative_intensity": null, "raman_active": false, "kinetic_energy": "Mg 86%", "motion": "stretches Mg–Ge"}, {"frequency_cm-1": 226, "symmetry": "Ag", "relative_intensity": null, "raman_active": true, "kinetic_energy": "Mg 91%", "motion": "stretches Mg–Ge"}, {"frequency_cm-1": 234, "symmetry": "B2u (∥ b)", "relative_intensity": 100, "raman_active": false, "kinetic_energy": "Mg 83%, Ge 16%", "motion": "stretches Mg–Ge"}, {"frequency_cm-1": 238, "symmetry": "B2g", "relative_intensity": null, "raman_active": true, "kinetic_energy": "Mg 89%", "motion": "stretches Mg–Ge"}, {"frequency_cm-1": 238, "symmetry": "B1g", "relative_intensity": null, "raman_active": true, "kinetic_energy": "Mg 88%", "motion": "stretches Mg–Ge"}, {"frequency_cm-1": 245, "symmetry": "B3g", "relative_intensity": null, "raman_active": true, "kinetic_energy": "Mg 90%", "motion": "stretches Mg–Ge"}, {"frequency_cm-1": 252, "symmetry": "B1u (∥ c)", "relative_intensity": 30, "raman_active": false, "kinetic_energy": "Mg 88%", "motion": "stretches Mg–Ge"}, {"frequency_cm-1": 252, "symmetry": "B3u (∥ a)", "relative_intensity": 6, "raman_active": false, "kinetic_energy": "Mg 86%", "motion": "stretches Mg–Ge"}]}, "structure": {"cell": {"a": 7.842, "b": 4.605, "c": 8.567}, "sites": [["Sr", "4c", 0.0151, 0.25, 0.1834], ["Mg", "4c", 0.1413, 0.25, 0.5629], ["Ge", "4c", 0.2803, 0.25, 0.8914]], "relaxed_in": "r²SCAN", "starting_structure": "a calculated one from the Materials Project"}, "ground_state": {"method": "r²SCAN", "program": "dft", "energy_above_hull_meV_per_atom": 11, "magnetic_order": "none"}, "notes_on_the_results": {"notes": ["The second strongest line, at 120 cm⁻¹, is 100% as strong as the strongest, so a small error could make them change places.", "The Born charges, as means over directions and each element's atoms, are 2.28 for Sr, 1.57 for Mg and −3.86 for Ge.", "The remaining notes are on the crystal's structure and ground state.", "The crystal lies 11 meV per atom above another structure of this formula, one built by analogy with a form of BaMgGe, in space group P4/nmm.", "In r²SCAN, a gap as narrow as this crystal's is often half the real one, or less."]}, "run_times": {"this_property": ["r²SCAN DFPT Γ-point phonons, permittivity and Born charges with their ground state (12 atoms, 128 k-points, 686-point k-mesh for the density and further k-points of its own for the field's response): 2.7 min on 16 vCPUs (AMD EPYC)."]}}